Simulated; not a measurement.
{"formula": "C11H7Cl3N2O", "space_group": "P-1", "property": "effective masses", "method": {"name": "r²SCAN+rVV10 without spin–orbit coupling or phonons, as the bare bands' conductivity masses, averaged over each edge's carriers at 300 K", "program": "The DFT code and BoltzTraP2 26.3.1"}, "notes": ["A carrier's mass is the harmonic mean over directions.", "The distance to the next band is the least at one k-point, among the states within 0.1 eV of the edge.", "Values are capped at 50 mₑ. A heavier mass is only rough, and the interpolation's noise can make it far too light.", "Coordinates of k are in the reciprocal axes of the conventional cell.", "The remaining notes are on the crystal's structure and ground state.", "In a crystal of molecules, the gap in r²SCAN+rVV10 was typically 35 to 45% narrower than by G₀W₀ in our tests."], "values": {"electron_mass_mₑ": 5.3, "electron_masses_by_direction_mₑ": {"at 23° from [101]": 2.9, "at 22° from [10−1]": 5.8, "at 7° from the normal to the ac plane": 21}, "electron_density_of_states_mass_mₑ": 6.0, "effective_density_of_conduction_states_at_300_K_per_cm3": 3.7e+20, "conduction_bottom_at": "zone-boundary point k = (0.5, 0, 0)", "distance_to_the_next_conduction_band_eV": 0.0, "hole_mass_mₑ": 5.1, "hole_masses_by_direction_mₑ": {"along a": 1.8, "at 7° from b": "over 50", "at 3° from the normal to the ab plane": "over 50"}, "hole_density_of_states_mass_mₑ": 7.5, "effective_density_of_valence_states_at_300_K_per_cm3": 5.1e+20, "valence_top_at": "Γ", "distance_to_the_next_valence_band_eV": 0.02}, "structure": {"cell": {"a": 5.836, "b": 7.299, "c": 13.678, "alpha": 77.51, "beta": 84.45, "gamma": 83.94}, "sites": [["C", "2i", 0.0092, 0.3239, 0.1282], ["C", "2i", 0.063, -0.0004, 0.8556], ["C", "2i", 0.1168, 0.943, 0.2066], ["C", "2i", 0.1163, 0.8093, 0.8963], ["C", "2i", 0.1392, 0.3305, 0.58], ["C", "2i", 0.185, 0.2668, 0.1917], ["C", "2i", 0.215, 0.9759, 0.5888], ["C", "2i", 0.2437, 0.0755, 0.2317], ["C", "2i", 0.2988, 0.3035, 0.4934], ["C", "2i", 0.304, 0.1498, 0.5897], ["C", "2i", 0.4955, 0.8552, 0.3484], ["H", "2i", 0.0416, 0.6875, 0.4224], ["H", "2i", 0.0315, 0.5277, 0.9017], ["H", "2i", 0.1571, 0.7952, 0.2366], ["H", "2i", 0.18, 0.4259, 0.6252], ["H", "2i", 0.2249, 0.2665, 0.4316], ["H", "2i", 0.4525, 0.3785, 0.4759], ["H", "2i", 0.5068, 0.1393, 0.3025], ["O", "2i", 0.4096, 0.7102, 0.3478], ["N", "2i", 0.1539, 0.8294, 0.5901], ["N", "2i", 0.423, 0.0288, 0.2953], ["Cl", "2i", 0.2228, 0.1685, 0.8799], ["Cl", "2i", 0.331, 0.4356, 0.2251], ["Cl", "2i", 0.3306, 0.7355, 0.9776]], "relaxed_in": "r²SCAN+rVV10", "starting_structure": "a measured one from the Crystallography Open Database"}, "ground_state": {"method": "r²SCAN+rVV10", "program": "dft", "energy_above_hull_meV_per_atom": 330, "magnetic_order": "none"}, "notes_on_the_results": {"notes": ["Holes, whose edge lies at Γ: 1.76 mₑ along a, 52 at 7° from b and 230 at 3° from the normal to the ab plane, with a harmonic mean of 5.08. Their density-of-states mass, with all bands and valleys, is 7.46 mₑ. At the edge's own wavevector, the next band lies 0.12 eV lower. Among the states within 0.1 eV of the edge, that vertical distance falls to about 0.02 eV.", "The remaining notes are on the crystal's structure and ground state.", "Its volume ends 7% smaller than in the measured structure from which it began. The calculation leaves out thermal and zero-point expansion."], "on_the_method": {"known_error": "We have no test on crystals of molecules or on bands as narrow as its electrons' and holes', whose masses depend strongly on the functional, and whose real carriers often hop as small polarons."}}, "run_times": {"this_property": ["r²SCAN+rVV10 single point with band energies, 5 runs (48 atoms, 18 k-points): from 14 s (bands at 40 k-points) to 55 s (bands at 320 k-points) on 16 vCPUs (AMD EPYC), summing to 2.9 min.", "BoltzTraP2, band interpolation and Boltzmann transport (48 atoms, 6 bands, 366 irreducible k-points): 4 s on 4 vCPUs (AMD EPYC).", "Together these used 47 vCPU-minutes."]}}